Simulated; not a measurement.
{"formula": "MgTiAu4", "space_group": "Cmmm", "property": "relaxed structure and formation energy", "method": {"name": "r²SCAN", "program": "our DFT code", "known_error": "On alloys and other crystals with few anions or none in our tests, it missed measured formation enthalpies by 0.05 eV per atom and volumes by 1.5% on average. Its competing phases and elements may have used any of our builds. Put on one zero, their energies agreed within 0.13 meV per atom in nine of ten, but about one magnetic run in fifty ended in another state."}, "notes": ["A learned potential took the relaxation's first steps, and DFT finished it. No distortion of lower symmetry was looked for, except any that an order of spins or orbitals brings, so the crystal may be unstable against one.", "The values with spin–orbit coupling rest on a further run, with no atom moved. All the others leave it out. In our tests on six compounds, our DFT code and VASP differed by 0.01 eV per atom on average in the coupling's effect on the formation energy.", "The hull is built from a list of measured and predicted phases of these elements, in the same method. Most of those were relaxed by a learned potential and then loosely by DFT, which in a few left the potential's cell as it was.", "In our tests the cohesive energies of 22 transition metals missed by 0.4 eV per atom on average, and a compound carries its elements' errors in proportion.", "The states at the Fermi level are averaged over about 0.1 eV.", "A label such as Au1 counts that element's sites, in the structure's order.", "The formation energy is relative to hcp Mg, ω-Ti (lower in r²SCAN than its usual form) and fcc Au."], "structure": {"cell": {"a": 4.841, "b": 8.671, "c": 4.866}, "sites": [["Mg", "2a", 0, 0, 0], ["Ti", "2c", 0.5, 0, 0.5], ["Au", "4i", 0, 0.3402, 0], ["Au", "4j", 0, 0.1629, 0.5]], "relaxed_in": "r²SCAN", "before_relaxation": {"source": "a guess, made by putting other elements into another crystal's structure, and relaxing or resizing it with learned potentials", "space_group": "C2/m", "cell": {"a": 4.886, "b": 8.63, "c": 4.915, "beta": 90.74}, "sites": [["Mg", "2a", 0, 0, 0], ["Ti", "2d", 0, 0.5, 0.5], ["Au", "4g", 0, 0.3404, 0], ["Au", "4h", 0, 0.1637, 0.5]]}}, "values": {"formation_energy_eV_per_atom": -0.512, "energy_above_hull_meV_per_atom": 0, "cohesive_energy_eV_per_atom": 3.86, "band_gap_eV": 0.0, "states_at_fermi_level_per_eV_per_atom": 0.36, "unenhanced_sommerfeld_coefficient_mJ_per_K2_per_mol_of_atoms": 0.84, "density_g_per_cm3": 13.98, "volume_Å3_per_atom": 17.02, "magnetic_order": "none", "formation_energy_with_spin_orbit_eV_per_atom": -0.534, "band_gap_with_spin_orbit_eV": 0.0, "states_at_fermi_level_with_spin_orbit_per_eV_per_atom": 0.34, "dimensions_of_bonding": 3, "is_polar": false, "nearest_neighbours_Å": {"Au–Au": 2.77, "Mg–Au": 2.79, "Ti–Au": 2.8}, "neighbours": {"Mg": "10 Au (4 at 2.79, 4 at 2.81 and 2 at 2.95 Å)", "Ti": "10 Au (8 at 2.80 and 2 at 2.92 Å)", "Au1": "5 Au (1 at 2.77 and 4 at 2.88 Å), 3 Mg (2 at 2.79 and 1 at 2.95 Å) and 2 Ti at 2.80 Å", "Au2": "3 Ti (2 at 2.80 and 1 at 2.92 Å), 2 Mg at 2.81 Å and 5 Au (1 at 2.83, 2 at 2.85 and 2 at 2.88 Å)"}, "shortest_distances_of_other_pairs_Å": {"Mg–Ti": 3.43}, "lowest_mixture_of_other_formulas": [{"formula": "TiAu2", "space_group": "Cmcm", "share_of_atoms": 0.5, "formation_energy_eV_per_atom": -0.489, "structure_is_from": "our own calculations"}, {"formula": "Mg2Au3", "space_group": "I4/mmm", "share_of_atoms": 0.278, "formation_energy_eV_per_atom": -0.533, "structure_is_from": "Alexandria"}, {"formula": "MgAu3", "space_group": "Cmcm", "share_of_atoms": 0.222, "formation_energy_eV_per_atom": -0.409, "structure_is_from": "the Materials Project"}], "energy_above_that_mixture_meV_per_atom": -28}, "notes_on_the_results": {"notes": ["The crystal's relaxation began in space group C2/m with 6 atoms in the primitive cell, and ended within 0.03 Å of the higher symmetry of space group Cmmm.", "No other structure of this formula was found to lie lower.", "No lower state came from starting with parallel or opposed spins."]}, "run_times": {"relaxation_and_ground_state": ["The learned potential PET-MAD, first guess at the structure, which DFT may not use (6 atoms): 10 s on 4 vCPUs (AMD EPYC).", "Our DFT code, r²SCAN single point, 7 runs (6 atoms): from 8 s (320 k-points, light settings) to 14 s (300 k-points, spin-polarised, light settings) on 4 vCPUs (AMD EPYC), summing to 75 s.", "Our DFT code, r²SCAN single point, 4 runs (12 atoms, spin-polarised, light settings): from 13 s (160 k-points) to 21 s (180 k-points) on 16 vCPUs, summing to 66 s.", "Our DFT code, r²SCAN relaxation, 2 runs (6 atoms): 11 s (448 k-points, 7 steps) and 17 s (800 k-points, 6 steps) on 16 vCPUs (AMD EPYC).", "Our DFT code, r²SCAN single point with band energies (6 atoms, 448 k-points, bands at 608 k-points): 11 s on 16 vCPUs (AMD EPYC).", "Our DFT code, r²SCAN single point with density of states (6 atoms, 6×6×6 k-mesh, 12×12×12 k-mesh for the density of states): 10 s on 16 vCPUs (AMD EPYC).", "Our DFT code, r²SCAN+SOC single point with density of states (6 atoms, 6×6×6 k-mesh, 12×12×12 k-mesh for the density of states): 26 s on 16 vCPUs (AMD EPYC).", "Together these used 43 vCPU-minutes."]}}